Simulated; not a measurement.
{"material": "amorphous SiO₂/largely crystalline HfO₂ with an oxide layer of 50% Ba and 50% W", "family": "dipole layers between amorphous silica and largely crystalline hafnia", "design": {"dopant": "Ba", "codopant": "W", "share": 50}, "added_cations_1e14_per_cm2": {"Ba": 3.63, "W": 3.63}, "method": "Learned potentials made this structure. NEP89 quenched the two films, and PET-MAD relaxed them, and then, with every mass set to 25 u, melted the middle of the stack at 5000 K, held it at 3200 K for 4.5 ps, cooled it to 1400 K in 9 ps and then to 100 K, and relaxed it. r²SCAN at 500 eV (PAW, Γ point, dipole correction) then relaxed it for up to 12 steps, towards 0.12 eV/Å. Atoms tagged 0 stayed where the potentials put them, and those tagged 2 moved as one body. The undoped stacks' and crystalline oxides' values were calculated beforehand in the DFT code, with the same PAW files. A threshold shift is the vacuum step of a blank, which is the same stack with a layer of HfO₂, less this stack's.", "check_against_measurements": "This method missed its check: for six elements, differences between mean shifts were 0.32 V off, where 0.25 was allowed and predicting no change gives 0.44. That supports a large change's direction, and not its size. The other quantities are unchecked. No measured shift was compared for Ba. No measured shift was compared for W.", "limits": "There is no silicon channel, gate metal or fixed charge, and the layer was put at the interface by hand. The potentials have no explicit long-range electrostatics. PET-MAD's energies favour large dipoles more than r²SCAN's do, so it probably exaggerates differences between layers. The slab's free faces can set its gap. The melt's height is fixed by an assumed volume for each oxide, which the added thickness mostly repeats.", "note": "This is one small glass. Its step scatters from glass to glass by 0.6 to 1.2 V, depending on the layer, so only the mean of many is a prediction. A state's shares are as the DFT code divides it among the atoms, and another division would give other shares.", "zero_of_the_shifts": "The blank only adds HfO₂ to HfO₂, which should shift nothing, yet its vacuum step lies 0.26 ± 0.05 V from that of the stack with no layer, for an unknown cause. So the zero of these shifts is unsure by about that much, and those from the blank were mostly more negative than the measured ones.", "threshold_shift_of_all_cells_V": {"mean": -0.804, "standard_error": 0.086, "cells": 128, "mean_from_the_stack_with_no_layer": -0.54}, "r2SCAN": {"vacuum_step_hafnia_less_silica_eV": -0.839, "slab_gap_eV": 3.074, "highest_filled_state_shares": {"O": 0.96, "Si": 0.0, "Hf": 0.04, "Ba": 0.0, "W": 0.0}, "lowest_empty_state_shares": {"O": 0.37, "Si": 0.01, "Hf": 0.05, "Ba": 0.01, "W": 0.56}, "threshold_shift_V": -0.332, "largest_force_left_eV_per_angstrom": 0.177, "dopants": {"Ba": {"effective_coordination_number": 5.6, "oxygen_bond_angstrom": 2.711, "share_of_its_oxygens_on_Si": 0.39, "share_of_its_oxygens_on_Hf": 0.33}, "W": {"effective_coordination_number": 4.43, "oxygen_bond_angstrom": 1.83, "share_of_its_oxygens_on_Si": 0.17, "share_of_its_oxygens_on_Hf": 0.5}}, "Si_O_Si_bridges": 44, "oxygens_on_one_Si": 8, "O_O_bonds": 0}, "structure_from_the_learned_potentials": {"cell_angstrom": [10.5, 10.5, 30.0], "elements": "O O O O O Si Si O O O O O O O Si O O Si O O O Si Si Si Si O O Si O O O Si O Si O O O O O O O Si O O O Si O Si O O Si Si O O Si O Si O O Si Si O O O Si O Si O O Si O Si Hf Hf Hf Hf Hf O O O O Hf O O Hf O Hf Hf Hf O O O O Hf O Hf O O O O O O O O O O O O O O O Hf Hf O Hf O Hf O O O Hf O Hf O O O O Hf O Hf O Hf Hf Hf O O O O O O O O O Hf O O O O Ba O W Ba O Ba W O O W O O O O O W O O Ba O", "tags": "111011110011111000011110100010110000011011011000010000010010110001100001212121212122212122111222111222212211211212212212111122111111212212212211111111111111111111111111", "positions_angstrom": [[3.156, 8.078, 13.126], [2.528, 8.425, 10.615], [2.24, 4.457, 9.889], [6.349, 4.383, 5.659], [7.024, 8.952, 9.215], [3.692, 8.708, 11.784], [1.998, 3.884, 11.413], [5.002, 7.781, 11.326], [3.03, 7.819, 6.011], [0.044, 4.913, 8.39], [10.332, 0.222, 9.932], [8.208, 3.96, 11.835], [8.274, 10.049, 11.36], [5.972, 5.256, 11.548], [3.255, 1.11, 10.791], [4.617, 9.996, 6.18], [5.6, 1.878, 5.665], [1.66, 4.864, 8.446], [2.139, 3.711, 7.414], [0.815, 6.918, 15.229], [7.567, 7.437, 11.327], [6.645, 3.734, 11.428], [2.488, 9.27, 9.219], [7.954, 4.515, 5.924], [6.153, 6.736, 10.851], [3.749, 8.804, 8.36], [10.024, 2.492, 7.345], [2.183, 3.877, 5.793], [4.338, 2.056, 10.082], [4.959, 3.397, 7.739], [3.884, 10.371, 11.701], [9.536, 3.218, 11.279], [3.728, 3.622, 5.363], [8.817, 10.15, 6.06], [9.662, 0.844, 5.328], [1.021, 2.878, 5.197], [1.15, 9.013, 8.358], [6.516, 3.14, 9.912], [6.272, 6.515, 9.243], [2.187, 6.271, 7.851], [2.301, 2.224, 11.545], [4.138, 0.643, 15.824], [5.723, 0.973, 8.138], [9.497, 8.343, 9.758], [2.524, 0.345, 9.566], [6.803, 7.678, 8.21], [1.872, 5.429, 5.384], [10.202, 9.527, 8.842], [5.679, 7.827, 7.041], [6.045, 2.742, 12.591], [5.149, 3.364, 6.111], [10.038, 2.383, 5.717], [9.385, 9.998, 7.561], [8.171, 4.303, 7.539], [5.798, 0.552, 6.556], [3.891, 2.295, 16.01], [9.48, 3.697, 8.287], [8.848, 3.365, 5.177], [9.754, 1.765, 11.933], [4.233, 8.568, 6.846], [8.061, 8.734, 10.462], [9.261, 3.038, 9.71], [7.244, 10.468, 6.176], [8.555, 5.945, 5.407], [9.135, 7.288, 6.126], [3.465, 4.983, 16.299], [5.415, 2.385, 8.938], [8.223, 7.359, 7.485], [0.26, 7.228, 6.304], [1.817, 6.752, 6.339], [8.934, 8.699, 5.325], [9.81, 0.188, 11.498], [0.941, 1.38, 24.387], [8.195, 4.876, 20.504], [3.536, 3.13, 23.302], [3.151, 8.417, 20.554], [8.784, 6.63, 23.278], [6.031, 1.586, 20.196], [2.419, 4.878, 23.006], [7.01, 7.353, 18.282], [7.664, 4.881, 22.994], [4.889, 3.269, 19.992], [4.906, 3.134, 24.775], [7.348, 10.124, 24.812], [6.2, 1.378, 24.398], [3.651, 10.299, 21.176], [3.536, 6.632, 23.299], [10.385, 3.353, 18.415], [8.782, 10.13, 23.277], [2.093, 3.127, 24.823], [0.628, 1.869, 19.596], [1.303, 9.791, 20.62], [4.948, 0.097, 17.105], [6.201, 4.88, 24.395], [10.151, 3.129, 24.753], [0.945, 4.877, 24.388], [3.291, 4.49, 19.061], [9.372, 3.56, 16.445], [3.54, 6.515, 21.194], [4.946, 1.386, 22.816], [4.946, 8.38, 22.815], [7.35, 6.63, 24.809], [2.091, 6.63, 24.815], [8.615, 6.891, 20.974], [7.665, 8.379, 22.991], [10.193, 1.383, 22.797], [8.586, 3.013, 21.14], [3.55, 1.558, 19.208], [10.194, 8.384, 22.799], [9.41, 8.734, 18.965], [7.252, 1.447, 16.198], [6.202, 8.377, 24.393], [7.487, 3.401, 17.051], [7.349, 3.131, 24.811], [0.945, 8.381, 24.386], [7.137, 10.225, 18.87], [3.534, 10.133, 23.298], [4.905, 10.133, 24.77], [2.723, 0.02, 15.507], [2.09, 10.13, 24.819], [4.912, 10.439, 19.084], [8.606, 1.863, 18.476], [7.987, 1.256, 20.306], [8.609, 9.971, 21.113], [10.152, 6.631, 24.753], [4.905, 6.631, 24.775], [3.098, 3.189, 21.196], [10.378, 8.436, 20.628], [8.161, 8.708, 16.351], [7.396, 8.436, 19.876], [0.341, 4.539, 20.009], [2.114, 5.12, 20.62], [8.782, 3.131, 23.279], [2.138, 1.247, 20.633], [2.418, 1.382, 23.003], [10.193, 4.878, 22.8], [6.292, 4.587, 20.356], [2.42, 8.384, 23.005], [4.944, 4.884, 22.816], [3.335, 9.08, 18.74], [10.149, 10.136, 24.752], [7.664, 1.379, 23.0], [10.193, 0.287, 16.55], [8.403, 0.042, 17.137], [6.734, 3.549, 15.023], [8.105, 1.207, 13.789], [5.285, 3.286, 17.99], [2.725, 4.793, 12.461], [0.756, 7.32, 12.566], [5.926, 7.448, 15.456], [7.274, 7.032, 16.465], [4.371, 5.848, 13.979], [0.355, 4.083, 11.599], [0.662, 1.494, 14.511], [6.623, 1.917, 14.264], [0.481, 5.323, 17.434], [5.234, 0.717, 14.541], [3.445, 3.571, 17.286], [0.572, 4.296, 14.574], [5.461, 8.73, 20.162], [1.719, 3.049, 17.368], [0.191, 9.89, 12.541], [8.504, 4.395, 18.667], [10.423, 5.434, 15.741], [1.358, 7.143, 20.226], [6.803, 5.285, 16.814], [1.355, 8.871, 17.019], [8.736, 6.213, 15.459]]}, "structure_after_r2SCAN": {"cell_angstrom": [10.5, 10.5, 30.0], "elements": "O O O O O Si Si O O O O O O O Si O O Si O O O Si Si Si Si O O Si O O O Si O Si O O O O O O O Si O O O Si O Si O O Si Si O O Si O Si O O Si Si O O O Si O Si O O Si O Si Hf Hf Hf Hf Hf O O O O Hf O O Hf O Hf Hf Hf O O O O Hf O Hf O O O O O O O O O O O O O O O Hf Hf O Hf O Hf O O O Hf O Hf O O O O Hf O Hf O Hf Hf Hf O O O O O O O O O Hf O O O O Ba O W Ba O Ba W O O W O O O O O W O O Ba O", "tags": "111011110011111000011110100010110000011011011000010000010010110001100001212121212122212122111222111222212211211212212212111122111111212212212211111111111111111111111111", "positions_angstrom": [[3.056, 8.106, 13.118], [2.5, 8.426, 10.594], [2.193, 4.492, 9.916], [6.349, 4.383, 5.659], [7.005, 8.971, 9.183], [3.617, 8.734, 11.788], [1.932, 3.876, 11.428], [4.948, 7.82, 11.345], [3.03, 7.819, 6.011], [0.044, 4.913, 8.39], [10.304, 0.243, 9.912], [8.126, 3.919, 11.826], [8.211, 10.105, 11.306], [5.934, 5.33, 11.523], [3.22, 1.119, 10.78], [4.617, 9.996, 6.18], [5.6, 1.878, 5.665], [1.66, 4.864, 8.446], [2.139, 3.711, 7.414], [-0.064, 7.731, 15.052], [7.52, 7.495, 11.317], [6.556, 3.802, 11.391], [2.486, 9.278, 9.214], [7.954, 4.515, 5.924], [6.106, 6.802, 10.846], [3.749, 8.804, 8.36], [10.024, 2.492, 7.345], [2.183, 3.877, 5.793], [4.324, 2.038, 10.066], [4.959, 3.397, 7.739], [3.836, 10.384, 11.692], [9.452, 3.168, 11.268], [3.728, 3.622, 5.363], [8.817, 10.15, 6.06], [9.662, 0.844, 5.328], [1.021, 2.878, 5.197], [1.15, 9.013, 8.358], [6.48, 3.178, 9.887], [6.245, 6.542, 9.244], [2.187, 6.271, 7.851], [2.264, 2.243, 11.49], [3.354, 1.527, 15.651], [5.723, 0.973, 8.138], [9.47, 8.356, 9.75], [2.51, 0.354, 9.541], [6.803, 7.678, 8.21], [1.872, 5.429, 5.384], [10.202, 9.527, 8.842], [5.679, 7.827, 7.041], [5.787, 2.925, 12.516], [5.149, 3.364, 6.111], [10.038, 2.383, 5.717], [9.385, 9.998, 7.561], [8.171, 4.303, 7.539], [5.798, 0.552, 6.556], [3.131, 3.184, 15.814], [9.48, 3.697, 8.287], [8.848, 3.365, 5.177], [9.637, 1.728, 11.971], [4.233, 8.568, 6.846], [8.033, 8.774, 10.442], [9.227, 3.019, 9.694], [7.244, 10.468, 6.176], [8.555, 5.945, 5.407], [9.135, 7.288, 6.126], [2.601, 5.808, 16.115], [5.398, 2.381, 8.937], [8.223, 7.359, 7.485], [0.26, 7.228, 6.304], [1.817, 6.752, 6.339], [8.934, 8.699, 5.325], [9.776, 0.162, 11.482], [-0.004, 2.324, 24.235], [7.395, 5.814, 20.294], [2.591, 4.075, 23.15], [2.178, 9.351, 20.412], [7.839, 7.575, 23.127], [5.105, 2.57, 20.066], [1.474, 5.823, 22.855], [6.184, 8.062, 18.321], [6.719, 5.826, 22.843], [4.016, 4.272, 19.85], [3.961, 4.079, 24.624], [6.404, 11.069, 24.66], [5.256, 2.323, 24.247], [2.75, 11.231, 21.012], [2.592, 7.576, 23.148], [9.544, 4.254, 18.267], [7.837, 11.074, 23.126], [1.148, 4.072, 24.672], [-0.207, 2.864, 19.495], [0.362, 10.765, 20.552], [4.002, 0.996, 17.022], [5.256, 5.824, 24.244], [9.206, 4.074, 24.602], [0.0, 5.822, 24.237], [2.343, 5.391, 18.872], [8.592, 4.281, 16.318], [2.571, 7.429, 21.028], [4.001, 2.331, 22.665], [4.001, 9.325, 22.664], [6.405, 7.575, 24.658], [1.146, 7.575, 24.664], [7.722, 7.845, 20.831], [6.72, 9.324, 22.84], [9.248, 2.328, 22.646], [7.67, 3.959, 20.997], [2.651, 2.508, 19.062], [9.249, 9.328, 22.647], [8.45, 9.81, 18.799], [6.512, 2.09, 16.242], [5.257, 9.322, 24.242], [6.701, 4.128, 16.912], [6.404, 4.076, 24.66], [-0.0, 9.326, 24.235], [6.15, 11.099, 18.842], [2.589, 11.078, 23.147], [3.96, 11.078, 24.619], [1.953, 0.943, 15.216], [1.145, 11.075, 24.668], [3.983, 11.374, 18.988], [7.793, 2.686, 18.426], [7.043, 2.196, 20.216], [7.667, 10.893, 20.992], [9.207, 7.576, 24.602], [3.96, 7.576, 24.624], [2.192, 4.155, 21.047], [9.439, 9.428, 20.477], [7.289, 9.435, 16.313], [6.384, 9.335, 19.857], [-0.64, 5.526, 19.865], [1.18, 6.046, 20.451], [7.837, 4.075, 23.127], [1.276, 2.208, 20.507], [1.473, 2.327, 22.852], [9.248, 5.823, 22.649], [5.463, 5.536, 20.172], [1.475, 9.328, 22.854], [3.999, 5.829, 22.664], [2.384, 10.008, 18.617], [9.204, 11.08, 24.601], [6.72, 2.324, 22.849], [9.489, 0.996, 16.549], [7.776, 0.638, 17.256], [6.188, 4.088, 14.832], [7.649, 1.546, 13.956], [4.4, 4.183, 17.862], [2.587, 4.782, 12.534], [0.665, 7.261, 12.498], [4.942, 8.261, 15.606], [6.347, 7.812, 16.49], [4.287, 5.973, 14.002], [0.279, 4.013, 11.62], [-0.168, 2.513, 14.676], [6.155, 2.328, 14.323], [-0.386, 6.155, 17.251], [4.556, 1.389, 14.496], [2.583, 4.413, 17.126], [-0.443, 5.228, 14.274], [4.468, 9.576, 20.036], [0.86, 3.842, 17.154], [0.118, 9.756, 12.437], [7.628, 5.236, 18.465], [9.506, 6.309, 15.568], [0.386, 8.104, 20.09], [5.915, 5.996, 16.572], [0.82, 9.654, 16.591], [7.819, 7.032, 15.392]]}, "run_times": ["melt and quench of 2 cells with the learned potential PET-MAD, 64 runs (168 atoms): 2,217 to 6,016 s each on 4 vCPUs (AMD EPYC, Intel Xeon).", "r²SCAN relaxation, 128 runs (168 atoms): 144 to 1,282 s each on 16 vCPUs (AMD EPYC, Intel Xeon).", "HSE06 single point, 4 runs (168 atoms): 447 to 1,241 s each on 16 vCPUs (AMD EPYC, Intel Xeon)."]}